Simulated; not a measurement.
{"formula": "C19H18O", "space_group": "Cc", "property": "Bader charges", "method": {"name": "r²SCAN+rVV10, with Bader's analysis of the density", "program": "our DFT code", "known_error": "In our tests on over 100 crystals, our DFT code's and VASP's mean charges of an element differed by 0.01 e in the median, and by about 0.3 e at most, in perchlorates, where our DFT code's match a calculation with all the electrons."}, "notes": ["Sites are numbered by element in the order of the structure's list, and are given only where an element's atoms differ by 0.05 e or more.", "A Bader charge is not an oxidation state: in a salt it's usually smaller, and in an alloy it also counts how the atoms share the space.", "Our own script averages the atoms' charges, and gives any maximum of the density on a bond between two like atoms of a non-metal or metalloid to those atoms.", "The remaining notes are on the crystal's structure and ground state.", "In a crystal of molecules, the gap in r²SCAN+rVV10 was typically 35 to 45% narrower than by G₀W₀ in our tests."], "values": {"mean_charges_e": {"C": 0.01, "H": 0.05, "O": -1.2}, "charges_of_unlike_sites_e": {"C1": -0.04, "C2": -0.02, "C3": 1.03, "C4": -0.02, "C5": -0.05, "C6": -0.05, "C7": -0.06, "C8": -0.04, "C9": -0.05, "C10": -0.06, "C11": -0.06, "C12": -0.05, "C13": -0.01, "C14": -0.09, "C15": -0.04, "C16": -0.07, "C17": 0.0, "C18": -0.08, "C19": -0.02, "H1": 0.04, "H2": 0.07, "H3": 0.05, "H4": 0.05, "H5": 0.05, "H6": 0.07, "H7": 0.08, "H8": 0.03, "H9": 0.06, "H10": 0.06, "H11": 0.07, "H12": 0.05, "H13": 0.03, "H14": 0.04, "H15": 0.06, "H16": 0.05, "H17": 0.07, "H18": 0.03}, "mean_basin_volumes_Å3": {"C": 10.6, "H": 6.7, "O": 18.9}}, "structure": {"cell": {"a": 14.073, "b": 12.494, "c": 9.177, "beta": 121.36}, "sites": [["C", "4a", 0, 0.03, 0], ["C", "4a", 0.0108, 0.0718, 0.4479], ["C", "4a", 0.0313, 0.3105, 0.8007], ["C", "4a", 0.0483, 0.2606, 0.6675], ["C", "4a", 0.0826, 0.1064, 0.0461], ["C", "4a", 0.1065, 0.0962, 0.4445], ["C", "4a", 0.1772, 0.0821, 0.0407], ["C", "4a", 0.1892, 0.0198, 0.4908], ["C", "4a", 0.2051, 0.4051, 0.4254], ["C", "4a", 0.2316, 0.3289, 0.3415], ["C", "4a", 0.2644, 0.4092, 0.6028], ["C", "4a", 0.3171, 0.2565, 0.4368], ["C", "4a", 0.3511, 0.3374, 0.6989], ["C", "4a", 0.3618, 0.3383, 0.9888], ["C", "4a", 0.3771, 0.261, 0.6139], ["C", "4a", 0.3868, 0.1467, 0.9153], ["C", "4a", 0.4186, 0.348, 0.8897], ["C", "4a", 0.4352, 0.0506, 0.9582], ["C", "4a", 0.4389, 0.2486, 1.0006], ["H", "4a", 0.0202, 0.462, 0.5616], ["H", "4a", 0.0818, 0.1802, 0.7149], ["H", "4a", 0.0728, 0.1847, 0.0873], ["H", "4a", 0.1115, 0.3043, 0.6563], ["H", "4a", 0.1165, 0.1754, 0.4057], ["H", "4a", 0.1389, 0.4624, 0.354], ["H", "4a", 0.1864, 0.3271, 0.2033], ["H", "4a", 0.2412, 0.1421, 0.074], ["H", "4a", 0.2631, 0.0395, 0.4877], ["H", "4a", 0.2441, 0.4696, 0.6676], ["H", "4a", 0.2732, 0.3227, 0.9205], ["H", "4a", 0.3019, 0.1521, 0.8071], ["H", "4a", 0.3367, 0.1954, 0.3725], ["H", "4a", 0.3902, -0.0195, 0.8853], ["H", "4a", 0.3914, 0.3887, 0.1006], ["H", "4a", 0.4437, 0.2043, 0.6872], ["H", "4a", 0.4267, 0.4507, 0.505], ["H", "4a", 0.4501, 0.2094, 0.2871], ["O", "4a", 0.0982, 0.366, 0.9174]], "relaxed_in": "r²SCAN+rVV10", "starting_structure": "a measured one from the Crystallography Open Database"}, "ground_state": {"method": "r²SCAN+rVV10", "program": "our DFT code", "energy_above_hull_meV_per_atom": 197, "magnetic_order": "none"}, "notes_on_the_results": {"notes": ["The remaining notes are on the crystal's structure and ground state.", "Its volume ends 7% smaller than in the measured structure from which it began. The calculation leaves out thermal and zero-point expansion."]}, "run_times": {"this_property": ["Our DFT code, r²SCAN+rVV10 single point with Bader charges (76 atoms, 60 k-points): 72 s on 16 vCPUs (Intel Xeon)."]}}